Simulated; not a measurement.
{"formula": "Cd2SnSiAs4", "space_group": "I-4", "property": "point defect", "of": {"defect": "Al on Si's site"}, "method": {"name": "HSE06 supercell at one k-point, with the atoms held where r²SCAN+rVV10 left them after a search in PBEsol, and corrected for its size", "program": "VASP 6.6.1, with our DFT code for the band gap and the permittivities, our DFT code for the step to the valence-band top, and pydefect 0.10.1 for the correction", "known_error": "Only two deep acceptors' levels were checked, which were 0.06 and 0.13 eV deeper than measured. Any check of this hybrid's levels against measurement, here or in the notes, used r²SCAN's step from the supercell's highest filled level to the valence-band top. None was repeated with the hybrid's own step, which is used here. That step is calculated in our DFT code, and is taken to be the same in VASP."}, "notes": ["Charges from +1 to −1 were calculated, in a supercell of 48 atoms whose images lie 11.1 Å apart. There, at one mean-value k-point, away from Γ, VASP relaxed six defect structures with PBEsol, and then, with r²SCAN+rVV10, the best at each charge that the defect held. A relaxation stops, often at its first step in the second functional, once it is predicted to gain under 4 meV more in the first or 8 meV in the second, and that gain is counted. One that runs out of steps may have up to 50 meV left. The size correction (after Kumagai and Oba) uses a static permittivity of 15.1 to 15.3 by axis.", "Only the nearest neighbours are listed, so longer bonds may be left out."], "caution": "Some of these results are doubtful; see the notes after them.", "values": {"host_band_gap_eV": 0.91, "stable_charges": [0, -1], "transition_levels": [{"charges": "0/-1", "above_valence_band_eV": null, "below_conduction_band_eV": null}]}, "structure": {"cell": {"a": 6, "c": 11.447}, "sites": [["Cd", "2a", 0, 0, 0], ["Cd", "2c", 0, 0.5, 0.25], ["Sn", "2b", 0, 0, 0.5], ["Si", "2d", 0, 0.5, 0.75], ["As", "8g", 0.2279, 0.2697, 0.6333]], "relaxed_in": "r²SCAN+rVV10", "starting_structure": "a calculated one, made by putting other elements into a structure from the Materials Project or the Crystallography Open Database and relaxing it with the learned potential PET-OMat"}, "ground_state": {"method": "r²SCAN+rVV10", "program": "our DFT code", "energy_above_hull_meV_per_atom": 2, "magnetic_order": "none"}, "notes_on_the_results": {"notes": ["VASP then ran HSE06 on two of the defect's structures and on the perfect cell, with the atoms held. Those are the states that were stable in r²SCAN or might become so, and the hybrid hasn't tested any other charge. The valence-band top is the perfect cell's highest level, moved by HSE06's own step from its k-point to the true top, and the gap of 0.9 eV is HSE06's by our DFT code. These values leave out spin–orbit coupling, which narrows the ground state's gap by 0.07 eV. The step from the perfect cell's highest filled level to the valence-band top is 0.31 eV, by two HSE06 runs in our DFT code on r²SCAN+rVV10's structures: the perfect supercell at its one k-point, and the crystal's own cell on a k-mesh. Having only one k-point shifts that level, usually downwards through the exact exchange, and counting the step from it cancels that error.", "A carrier is widely spread in the hybrid. In so small a cell its exchange with itself and the size correction then make its level too deep, so that isn't settled. In our tests such acceptors came out 0.15 to 0.35 eV deeper than measured.", "As the Fermi level rises through the gap, the defect's charge goes from 0 to −1. (0/−1) isn't settled, and came out 0.02 eV above the valence-band top and 0.89 eV below the conduction-band bottom. No positive state was found to be stable in the gap.", "Counting from the valence-band top, the study from r²SCAN+rVV10's energies, in the same gap, has (0/−1) shallow, about 0.017 eV from the valence-band top by a hydrogen-like model.", "At a charge of −1, it has 4 As at 2.42 Å, where Si had 4 As at 2.36 Å. At a charge of 0, with one unpaired electron, it has 4 As at 2.42 to 2.45 Å, where Si had 4 As at 2.36 Å.", "At a charge of 0 a carrier has a wide orbital, which in so small a cell gains up to 0.11 eV too much by exchange with itself, so it may be bound that much less.", "The remaining notes are on the crystal's structure and ground state.", "At its size, the gap in r²SCAN+rVV10 is typically 20 to 40% too narrow, by our tests, and can be under half the real one."]}, "run_times": {"this_property": ["Our DFT code, r²SCAN single point, 2 runs (8 atoms): 10 s (4×4×4 k-mesh) and 17 s (200 k-points) on 4 vCPUs (AMD EPYC).", "Our DFT code, r²SCAN single point with band energies, 3 runs (8 atoms, 5×5×5 k-mesh): from 9 s (bands at 4 k-points) to 34 s (bands at 97 k-points) on 4 vCPUs (AMD EPYC), summing to 54 s.", "Our DFT code, HSE06 single point with band energies (8 atoms, 75 k-points, bands at 3 k-points): 76 s on 16 vCPUs (AMD EPYC).", "Our DFT code, r²SCAN DFPT Γ-point phonons, permittivity and Born charges with their ground state (8 atoms, 200 k-points, further k-points of its own for the field's response): 2.5 min on 16 vCPUs (AMD EPYC).", "pydefect, finite-size charge corrections, 6 runs: 2 to 3 s each on 4 vCPUs, summing to 15 s.", "Our DFT code, HSE06 single point of the perfect supercell for the step to the valence-band top (48 atoms, 1 k-point): 93 s on 16 vCPUs (Intel Xeon).", "Our DFT code, HSE06 single point with band edges for the step to the valence-band top (8 atoms, 125 k-points): 9 s on 16 vCPUs (Intel Xeon).", "Its runs, timed or not, include those on the perfect crystal, and the semilocal search for the defect's structures."]}}